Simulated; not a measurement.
{"formula": "Sr2Ni15Cu2", "space_group": "R-3m", "property": "magnetocrystalline anisotropy and orbital moments", "method": {"name": "r²SCAN with spin–orbit coupling, in the projected form, by second variation, summed by tetrahedra, without the spins' canting", "program": "dft", "known_error": "On 20 ferromagnetic metals in our tests, given their measured structures and orders, it had the measured easy direction for 16 and the anisotropy constant within a factor of two for 10, but another order can reverse its sign. r²SCAN has no unique form for spins that can tilt. On 60 random magnets with small cells, in the DFT code but with smearing, older PAW data and coarser k-meshes, the spin–orbit part in its multicollinear form, which we trust less, differed from the projected form's by a median of 21%, and had the other sign for 6."}, "notes": ["The anisotropy field is 2K/M, the magnetic hardness is √(K/μ₀M²), and the bound on the energy product is for a coercivity as large as that field.", "The anisotropy is for 0 K, and includes the dipolar energy. We haven't tested the orbital moments against measurements.", "An element's sites are numbered as they come in the structure.", "The remaining notes are on the crystal's structure and ground state.", "r²SCAN can give a metal moments that are too large, or that the real one lacks, and can choose the wrong order."], "structure": {"cell": {"a": 8.41, "c": 12.016}, "sites": [["Sr", "6c", 0, 0, 0.3455], ["Ni", "9d", 0.5, 0, 0.5], ["Ni", "18f", 0.2857, 0, 0], ["Ni", "18h", 0.1629, 0.8371, 0.1783], ["Cu", "6c", 0, 0, 0.0981]], "relaxed_in": "r²SCAN", "starting_structure": "a calculated one from the Alexandria database"}, "values": {"anisotropy_constant_MJ_per_m3": 0.38, "anisotropy_energy_meV_per_magnetic_atom": 0.039, "easy_axis": "c", "direction_is_clear_of_the_k_point_error": true, "anisotropy_field_T": 2.4, "magnetic_hardness_parameter": 1.7, "bound_on_the_energy_product_kJ_per_m3": 33, "spin_magnetisation_T": 0.41, "orbital_moments_μB": {"spins along c": {"Sr": -0.002, "Ni1": 0.05, "Ni2": 0.06, "Ni3": 0.046}, "spins along a": {"Sr": -0.001, "Ni1": 0.042, "Ni2": 0.052, "Ni3": 0.05}}}, "ground_state": {"method": "r²SCAN", "program": "dft", "energy_above_hull_meV_per_atom": 44, "magnetic_order": "ferromagnetic"}, "notes_on_the_results": {"notes": ["Spin–orbit coupling is added to the collinear state by second variation. In r²SCAN the spin moments within atomic spheres are Sr −0.05, Ni1 0.64, Ni2 0.71, Ni3 0.64 μB.", "The easy axis is c. Spins at right angles to it, along a, cost 0.0393 meV per magnetic atom more, so K = 0.385 MJ/m³, to within about 0.178 from the k-points and how they are summed.", "In meV per magnetic atom, the energy along a less that along c is made of +0.074 from spin–orbit coupling in second variation with smearing, −0.036 from removing the smearing and +0.002 from the dipolar fields between the atoms (without a sample's shape). Half the change in each element's spin–orbit energy is Sr +0.001, Ni +0.076, Cu −0.002. That splits what two elements cause together equally between them, and would add up to the first part if second order were exact.", "Orbital moments are means over a site's atoms, projected on orthogonalised (Löwdin) atomic orbitals, in second variation, and positive where parallel to the atom's spin.", "The dipolar part is summed over the spin density of the run without spin–orbit coupling. It leaves out each atom's field on itself, taking an atom to be all the points that lie nearest to it.", "In its projected form, r²SCAN sees the spin density only along the direction that is being tested, so a tilt of the spins away from that direction has no exchange field. Symmetry lets the spins cant when they lie along some of these directions. The projected form leaves out the energy of that canting, which can exceed the whole anisotropy, and reverse its sign.", "The finest k-mesh has 4,725 points. The directions' energies are summed on it by tetrahedra, which have no smearing but converge more slowly with the k-mesh. The density, the spin and orbital moments and the elements' shares have a Gaussian smearing of 0.1 eV. The PAW data and the cutoff, of 528 eV, are the defaults of the DFT code."]}, "run_times": {"this_property": ["r²SCAN single point (19 atoms, 175 k-points, spin-polarised): 32 s on 8 vCPUs (Intel Xeon).", "NumPy and SciPy, dipolar sum over the spin density: 7 s on 8 vCPUs (Intel Xeon).", "r²SCAN single point with force-theorem magnetic anisotropy, continued from the converged state, 2 runs (19 atoms, 175 k-points, spin-polarised): 5.1 min (1,400-point k-mesh for the non-self-consistent bands) and 14 min (4,725-point k-mesh for the non-self-consistent bands) on 8 vCPUs (Intel Xeon).", "Together these used 2.6 vCPU-hours."]}}